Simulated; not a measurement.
{"formula": "Rb3AgF7", "space_group": "P4/mbm", "property": "relaxed structure and formation energy", "method": {"name": "r²SCAN", "program": "dft", "known_error": "On oxides and halides in our tests, it missed measured formation enthalpies by 0.07 eV per atom and volumes by 1% on average. Its competing phases and elements may have used any of our builds. Put on one zero, their energies agreed within 0.13 meV per atom in nine of ten, but about one magnetic run in fifty ended in another state."}, "notes": ["A learned potential took the relaxation's first steps, and DFT finished it. No distortion of lower symmetry was looked for, except any that an order of spins or orbitals brings, so the crystal may be unstable against one.", "The hull is built from a list of measured and predicted phases of these elements, in the same method. Most of those were relaxed by a learned potential and then loosely by DFT, which in a few left the potential's cell as it was.", "In our tests the cohesive energies of 22 transition metals missed by 0.4 eV per atom on average, and a compound carries its elements' errors in proportion.", "A label such as Rb1 counts that element's sites, in the structure's order.", "The formation energy is relative to bcc Rb, fcc Ag and F₂ molecules.", "Our list of phases has no other structure of this formula, so none was compared.", "Its gap is called direct or indirect in the zone of the magnetic cell, which is twice as large as the crystal's primitive cell and folds its bands.", "r²SCAN can choose the wrong magnetic order, or give one to a crystal that really has none."], "caution": "Some of these results are doubtful; see the notes after them.", "values": {"formation_energy_eV_per_atom": -2.163, "energy_above_hull_meV_per_atom": 12, "cohesive_energy_eV_per_atom": 3.19, "band_gap_eV": 0.13, "gap_is_direct": true, "least_direct_gap_eV": 0.13, "density_g_per_cm3": 4.17, "volume_Å3_per_atom": 18.0, "magnetic_order": "antiferromagnetic", "kind_of_order_is_decided_in_this_method": true, "net_moment_μB_per_formula_unit": 0.0, "dimensions_of_bonding": 3, "is_polar": false, "nearest_neighbours_Å": {"Ag–F": 1.9, "Rb–F": 2.74}, "neighbours": {"Rb1": "14 F (4 at 2.99, 2 at 3.07 and 8 at 3.51 Å)", "Rb2": "10 F at 2.74 to 3.08 Å", "Ag": "6 F (2 at 1.90 and 4 at 2.02 Å) [AgF₆ octahedron, angles 87 to 93°]", "F1": "6 Rb (4 at 2.94 and 2 at 3.07 Å)", "F2": "1 Ag at 1.90 Å and 4 Rb (2 at 2.99 and 2 at 3.08 Å)", "F3": "1 Ag at 2.02 Å and 5 Rb (1 at 2.74, 2 at 2.97 and 2 at 3.51 Å)"}, "shortest_distances_of_other_pairs_Å": {"Rb–Ag": 3.7}, "lowest_mixture_of_other_formulas": [{"formula": "Rb2AgF6", "space_group": "C2/m", "share_of_atoms": 0.818, "formation_energy_eV_per_atom": -2.02, "structure_is_from": "OQMD"}, {"formula": "RbF", "space_group": "Fm-3m", "share_of_atoms": 0.182, "formation_energy_eV_per_atom": -2.87, "structure_is_from": "the Materials Project"}], "energy_above_that_mixture_meV_per_atom": 12}, "structure": {"cell": {"a": 8.029, "c": 6.143}, "sites": [["Rb", "2a", 0, 0, 0], ["Rb", "4h", 0.1823, 0.6823, 0.5], ["Ag", "2d", 0, 0.5, 0], ["F", "2b", 0, 0, 0.5], ["F", "4g", 0.1672, 0.6672, 0], ["F", "8k", 0.3779, 0.8779, 0.2383]], "relaxed_in": "r²SCAN", "before_relaxation": {"source": "a calculated one from the Alexandria database", "space_group": "P4/mbm", "cell": {"a": 8.225, "c": 6.27}, "sites": [["Rb", "2a", 0, 0, 0], ["Rb", "4h", 0.1824, 0.6824, 0.5], ["Ag", "2d", 0, 0.5, 0], ["F", "2b", 0, 0, 0.5], ["F", "4g", 0.1684, 0.6684, 0], ["F", "8k", 0.3788, 0.8788, 0.2423]]}}, "notes_on_the_results": {"notes": ["The relaxed crystal is itself among the listed phases, one from Alexandria.", "Without a U, the gap in r²SCAN of a compound with moments on an open d shell can be several times too narrow."]}, "run_times": {"relaxation_and_ground_state": ["The learned potential PET-MAD, first guess at the structure, which DFT may not use (22 atoms): 13 s on 4 vCPUs (AMD EPYC).", "r²SCAN single point, 4 runs (22 atoms): from 19 s (72 k-points, light settings) to 52 s (64 k-points, spin-polarised, light settings) on 4 vCPUs (Intel Xeon), summing to 2.2 min.", "r²SCAN single point, 7 runs (spin-polarised): from 8 s (22 atoms, 72 k-points, light settings) to 54 s (44 atoms, 32 k-points, light settings) on 16 vCPUs, summing to 3.2 min.", "r²SCAN relaxation (22 atoms, 96 k-points, spin-polarised, 5 steps): 12 s on 16 vCPUs (AMD EPYC).", "r²SCAN single point with band energies, 2 runs (44 atoms, 108 k-points, spin-polarised): 26 s (bands at 4 k-points) and 53 s (bands at 42 k-points) on 16 vCPUs (AMD EPYC).", "Together these used 85 vCPU-minutes."]}}